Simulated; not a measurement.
{"formula": "Sc3Mg3Pt2Au", "space_group": "P-62m", "property": "Bader charges", "method": {"name": "r²SCAN, with Bader's analysis of the density", "program": "our DFT code", "known_error": "In our tests on over 100 crystals, our DFT code's and VASP's mean charges of an element differed by 0.01 e in the median, and by about 0.3 e at most, in perchlorates, where our DFT code's match a calculation with all the electrons."}, "notes": ["A Bader charge is not an oxidation state: in a salt it's usually smaller, and in an alloy it also counts how the atoms share the space.", "Our own script averages the atoms' charges, and gives any maximum of the density on a bond between two like atoms of a non-metal or metalloid to those atoms.", "Electrons between the atoms, as in an electride, count as an atom's unless the density has a maximum there.", "The values leave out spin–orbit coupling."], "values": {"mean_charges_e": {"Sc": 1.59, "Mg": 1.49, "Pt": -3.0, "Au": -3.22}, "mean_basin_volumes_Å3": {"Sc": 12.2, "Mg": 6.4, "Pt": 38.1, "Au": 41.1}}, "structure": {"cell": {"a": 7.169, "c": 3.891}, "sites": [["Sc", "3f", 0.4143, 0, 0], ["Mg", "3g", 0.7432, 0, 0.5], ["Pt", "2d", "1/3", "2/3", 0.5], ["Au", "1a", 0, 0, 0]], "relaxed_in": "r²SCAN", "starting_structure": "a calculated one from the Open Quantum Materials Database"}, "ground_state": {"method": "r²SCAN", "program": "our DFT code", "energy_above_hull_meV_per_atom": 28, "magnetic_order": "none"}, "run_times": {"this_property": ["Our DFT code, r²SCAN single point with Bader charges (9 atoms, 637 k-points): 28 s on 4 vCPUs (AMD EPYC)."]}}